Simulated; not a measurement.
{"formula": "Fe6Co", "space_group": "R-3", "property": "plasma frequency and Fermi velocity", "method": {"name": "r²SCAN", "program": "The DFT code and BoltzTraP2 26.3.1", "known_error": "In our tests on 28 metals, its plasma frequencies missed the measured ones by 13% in the median and were mostly too high, most of all in the magnets Fe and FeSn, at 1.7 and 2.6 times the measured."}, "notes": ["BoltzTraP2 interpolated the bands from 3706 irreducible k-points. The sums over the Fermi surface are at 300 K, without spin–orbit coupling. The plasma frequency is Drude's, unscreened. All electrons are taken to have one mean free path λ, which isn't calculated. Correlations that make electrons heavier are left out.", "These are the figures of the magnetic order that is given, and can change much with that order.", "The remaining notes are on the crystal's structure and ground state.", "r²SCAN puts the magnetic metals Cr, Fe and Co too low in energy beside many of their compounds, so one that has been made can seem unstable, most of all where that element is among its competing phases.", "r²SCAN can give a metal moments that are too large, or that the real one lacks, and can choose the wrong order."], "caution": "The crystal's structure or ground state is in some doubt; see the notes after the results.", "structure": {"cell": {"a": 10.631, "c": 2.483}, "sites": [["Fe", "18f", 0.0476, 0.2372, 0.6741], ["Co", "3a", 0, 0, 0]], "relaxed_in": "r²SCAN", "starting_structure": "a calculated one from the Alexandria database"}, "values": {"plasma_frequency_eV": 6.15, "rms_fermi_velocity_1e5_m_per_s": 5.1, "resistivity_times_mean_free_path_1e-16_ohm_m2": 9.02, "lowest_plasma_frequency_eV": 6.11, "highest_plasma_frequency_eV": 6.22, "resistivity_times_mean_free_path_along_best_axis_1e-16_ohm_m2": 8.97, "resistivity_times_mean_free_path_along_worst_axis_1e-16_ohm_m2": 9.12, "spin_polarisation_of_current_percent": 55}, "ground_state": {"method": "r²SCAN", "program": "dft", "energy_above_hull_meV_per_atom": 19, "magnetic_order": "ferromagnetic"}, "notes_on_the_results": {"notes": ["The plasma frequency is 6.11 eV in the ab plane and 6.22 along c, with a root mean square of 6.15.", "The resistivity times λ is 8.97 × 10⁻¹⁶ Ω m² in the ab plane and 9.12 along c, with a harmonic mean of 9.02.", "The mean plasma frequency is 5.41 eV for the majority spin and 2.92 eV for the minority spin, which add in squares. In these sums the two spins have 0.13 and 0.51 states per eV and atom, with root-mean-square velocities of 10.1 and 2.71 × 10⁵ m/s. With one relaxation time, the current's spin polarisation is 55%, in favour of the majority spin.", "The remaining notes are on the crystal's structure and ground state.", "Another structure of this formula, one from Alexandria in space group R-3m, lies 11 meV per atom below the crystal."]}, "run_times": {"this_property": ["r²SCAN single point with band energies, 16 runs (7 atoms, 1,280 k-points, spin-polarised): from 18 s (bands at 416 k-points) to 26 s (bands at 463 k-points) on 16 vCPUs (AMD EPYC), summing to 5.8 min.", "BoltzTraP2, band interpolation and Boltzmann transport, 3 runs (7 atoms, 14 bands): from 21 s (181 irreducible k-points) to 25 s (1,246 irreducible k-points) on 4 vCPUs (AMD EPYC), summing to 70 s.", "BoltzTraP2, band interpolation and Boltzmann transport (7 atoms, 14 bands, 3,706 irreducible k-points): 65 s on 32 vCPUs (AMD EPYC).", "Together these used 2.2 vCPU-hours."]}}